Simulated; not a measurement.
{"formula": "La6Pt13Ga4", "space_group": "Im-3m", "property": "relaxed structure and formation energy", "method": {"name": "r²SCAN", "program": "our DFT code", "known_error": "On alloys and other crystals with few anions or none in our tests, it missed measured formation enthalpies by 0.05 eV per atom and volumes by 1.5% on average. Its competing phases and elements may have used any of our builds. Put on one zero, their energies agreed within 0.13 meV per atom in nine of ten, but about one magnetic run in fifty ended in another state."}, "notes": ["A learned potential took the relaxation's first steps, and DFT finished it. No distortion of lower symmetry was looked for, except any that an order of spins or orbitals brings, so the crystal may be unstable against one.", "The values with spin–orbit coupling rest on a further run, with no atom moved. All the others leave it out. In our tests on six compounds, our DFT code and VASP differed by 0.01 eV per atom on average in the coupling's effect on the formation energy.", "The hull is built from a list of measured and predicted phases of these elements, in the same method. Most of those were relaxed by a learned potential and then loosely by DFT, which in a few left the potential's cell as it was.", "In our tests the cohesive energies of 22 transition metals missed by 0.4 eV per atom on average, and a compound carries its elements' errors in proportion.", "The states at the Fermi level are averaged over about 0.1 eV.", "A label such as Pt1 counts that element's sites, in the structure's order.", "The formation energy is relative to double hcp La, fcc Pt and α-Ga.", "Our list of phases has no other structure of this formula, so none was compared."], "structure": {"cell": {"a": 9.737}, "sites": [["La", "12e", 0.3016, 0, 0], ["Pt", "2a", 0, 0, 0], ["Pt", "24h", 0, 0.3194, 0.3194], ["Ga", "8c", 0.25, 0.25, 0.25]], "relaxed_in": "r²SCAN", "before_relaxation": {"source": "a guess, made by putting other elements into another crystal's structure, and relaxing or resizing it with learned potentials", "space_group": "Im-3m", "cell": {"a": 9.742}, "sites": [["La", "12e", 0.3034, 0, 0], ["Pt", "2a", 0, 0, 0], ["Pt", "24h", 0, 0.3183, 0.3183], ["Ga", "8c", 0.25, 0.25, 0.25]]}}, "values": {"formation_energy_eV_per_atom": -1.116, "energy_above_hull_meV_per_atom": 6, "cohesive_energy_eV_per_atom": 5.85, "band_gap_eV": 0.0, "states_at_fermi_level_per_eV_per_atom": 0.38, "unenhanced_sommerfeld_coefficient_mJ_per_K2_per_mol_of_atoms": 0.9, "density_g_per_cm3": 13.12, "volume_Å3_per_atom": 20.07, "magnetic_order": "none", "formation_energy_with_spin_orbit_eV_per_atom": -1.083, "band_gap_with_spin_orbit_eV": 0.0, "states_at_fermi_level_with_spin_orbit_per_eV_per_atom": 0.29, "dimensions_of_bonding": 3, "is_polar": false, "nearest_neighbours_Å": {"Pt–Ga": 2.61, "La–Pt": 2.94}, "neighbours": {"La": "9 Pt (1 at 2.94, 4 at 3.11 and 4 at 3.15 Å), 4 Ga at 3.48 Å and 1 La at 3.86 Å", "Pt1": "6 La at 2.94 Å [octahedron]", "Pt2": "2 Ga at 2.61 Å, 4 Pt at 2.83 Å and 4 La (2 at 3.11 and 2 at 3.15 Å)", "Ga": "6 Pt at 2.61 Å"}, "lowest_mixture_of_other_formulas": [{"formula": "LaPt2Ga", "space_group": "Pnma", "share_of_atoms": 0.584, "formation_energy_eV_per_atom": -1.121, "structure_is_from": "Alexandria"}, {"formula": "La7Pt16", "space_group": "I-42m", "share_of_atoms": 0.286, "formation_energy_eV_per_atom": -1.148, "structure_is_by_analogy": true}, {"formula": "La3Pt8Ga3", "space_group": "C2/m", "share_of_atoms": 0.13, "formation_energy_eV_per_atom": -1.066, "structure_is_from": "Alexandria"}], "energy_above_that_mixture_meV_per_atom": 6}, "notes_on_the_results": {"notes": ["The relaxed crystal is itself among the listed phases, one built by analogy with a form of Y₆Pt₁₃Ga₄.", "No lower state came from starting with parallel or opposed spins."]}, "run_times": {"relaxation_and_ground_state": ["The learned potential PET-MAD, first guess at the structure, which DFT may not use (23 atoms): 13 s on 4 vCPUs (AMD EPYC).", "Our DFT code, r²SCAN single point, 5 runs (23 atoms): from 20 s (5×5×5 k-mesh, light settings) to 38 s (6×6×6 k-mesh) on 4 vCPUs (Intel Xeon), summing to 2.2 min.", "Our DFT code, r²SCAN single point, 8 runs (spin-polarised, light settings): from 18 s (23 atoms, 5×5×5 k-mesh) to 98 s (46 atoms, 64 k-points) on 16 vCPUs (Intel Xeon), summing to 5.2 min.", "Our DFT code, r²SCAN relaxation (23 atoms, 5×5×5 k-mesh, 4 steps): 14 s on 16 vCPUs (Intel Xeon).", "Our DFT code, r²SCAN single point with band energies (23 atoms, 5×5×5 k-mesh, bands at 29 k-points): 15 s on 16 vCPUs (Intel Xeon).", "Our DFT code, r²SCAN single point with density of states (23 atoms, 4×4×4 k-mesh, 8×8×8 k-mesh for the density of states): 16 s on 16 vCPUs (Intel Xeon).", "Our DFT code, r²SCAN+SOC single point with density of states (23 atoms, 4×4×4 k-mesh, 8×8×8 k-mesh for the density of states): 80 s on 16 vCPUs (Intel Xeon).", "Together these used 2.1 vCPU-hours."]}}